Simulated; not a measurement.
{"formula": "Al2TeSeCl2", "space_group": "Cm", "property": "refractive index and optical absorption", "method": {"name": "r²SCAN+rVV10 by independent particles, moved to HSE06's gap, without excitons, local fields, phonons or spin–orbit coupling", "program": "dft", "known_error": "In our tests on 54 crystals with direct gaps over 1.2 eV, it missed the refractive index measured below the gap by 3% on average, while Abbe numbers were about a quarter too high, and absorption near the edge was often only half the measured."}, "notes": ["Local fields would lower the index and the absorption most for light polarised perpendicular to its chains. If p, d or f levels of Te form a band edge, spin–orbit coupling mixes them, which can brighten a weak or forbidden transition, though not one that parity forbids, and can shrink the spread between polarisations.", "The onsets share the error of HSE06's gap. In our tests on 150 semiconductors to which it gave 1 to 4 eV, HSE06 missed the measured gap by 0.3 eV on average, and was up to about 1 eV too narrow in ionic ones.", "The remaining notes are on the crystal's structure and ground state.", "The gap in r²SCAN+rVV10 is typically 20 to 30% too narrow, by our tests.", "With spin–orbit coupling a gap in r²SCAN+rVV10 is usually too narrow, so it needn't be nearer the real one than the gap without."], "caution": "Some of these results are doubtful; see the notes after them.", "values": {"refractive_index_at_long_wavelengths": 2.08, "electronic_permittivity": 4.32, "refractive_index_at_589_nm": 2.16, "refractive_index_at_589_nm_by_polarisation": {"at 14° from c": 2.05, "at 40° from a": 2.15, "along b": 2.26}, "birefringence_at_long_wavelengths": 0.16, "birefringence_at_589_nm": 0.209, "abbe_number": 18, "onset_of_direct_absorption_at_1_per_μm_eV": 3.35, "onset_above_band_gap_eV": 0.06, "onset_of_direct_absorption_at_10_per_μm_eV": 4.76, "direct_absorption_at_589_nm_per_μm": 0, "efficiency_of_an_ideal_solar_cell_0.5_μm_thick_by_direct_absorption_percent": 1.9}, "structure": {"cell": {"a": 14.483, "b": 3.92, "c": 6.773, "beta": 116.82}, "sites": [["Al", "2a", 0, 0, 0], ["Al", "2a", 0.3566, 0, 0.1197], ["Te", "2a", 0.5608, 0, 0.2866], ["Se", "2a", 0.8121, 0, 0.8742], ["Cl", "2a", 0.0516, 0, 0.7547], ["Cl", "2a", 0.2966, 0, 0.3509]], "relaxed_in": "r²SCAN+rVV10", "starting_structure": "a calculated one from the Open Quantum Materials Database"}, "ground_state": {"method": "r²SCAN+rVV10", "program": "dft", "energy_above_hull_meV_per_atom": 34, "magnetic_order": "none"}, "notes_on_the_results": {"notes": ["Every transition is moved up by 0.38 eV, which makes the least direct gap 3.29 eV, as in HSE06. That is also its band gap, to within 0.02 eV.", "The transition across r²SCAN+rVV10's least direct gap, at Γ, is weak: its Kane energy 2|p|²/m is 0.20 eV, as a mean over polarisations. The first transition at that point whose mean Kane energy is 1 eV or more lies 1.01 eV higher.", "Some polarisation reaches 1 per μm at 3.32 eV, and at 4.62 eV all of them do, a spread of 1.30 eV. The first polarisation lies along b and the last at 30° from a, 90° apart.", "Up to 10 eV, the mean ε₂, smoothed by 0.1 eV, has peaks of 0.42 at 3.7 eV, 7.3 at 6.1 eV and 8.1 at 7.7 eV.", "Spin–orbit coupling, which is left out, narrows the least direct gap by 0.13 eV, and may move the onsets by as much."]}, "run_times": {"this_property": ["HSE06 single point with band energies (6 atoms, 72 k-points, bands at 5 k-points): 16 s on 16 vCPUs (Intel Xeon).", "r²SCAN+rVV10 single point with independent-particle optics (6 atoms, 96 k-points, 48-point k-mesh for the optics, 57 bands, k·p interpolation between the k-points): 66 s on 4 vCPUs (Intel Xeon).", "r²SCAN+rVV10 single point with independent-particle optics (6 atoms, 96 k-points, 1 k-point for the optics, 14 empty bands): 41 s on 4 vCPUs (Intel Xeon).", "Together these used 11 vCPU-minutes."]}}